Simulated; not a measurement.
{"material": "amorphous SiO₂/largely crystalline HfO₂ with an oxide layer of 75% Y and 25% Li", "family": "dipole layers between amorphous silica and largely crystalline hafnia", "design": {"dopant": "Li", "codopant": "Y", "share": 75}, "added_cations_1e14_per_cm2": {"Li": 1.81, "Y": 5.44}, "method": "Learned potentials made this structure. NEP89 quenched the two films, and PET-MAD relaxed them, and then, with every mass set to 25 u, melted the middle of the stack at 5000 K, held it at 3200 K for 4.5 ps, cooled it to 1400 K in 9 ps and then to 100 K, and relaxed it. r²SCAN at 500 eV (PAW, Γ point, dipole correction) then relaxed it for up to 12 steps, towards 0.12 eV/Å. Atoms tagged 0 stayed where the potentials put them, and those tagged 2 moved as one body. The undoped stacks' and crystalline oxides' values were calculated beforehand in the DFT code, with the same PAW files. A threshold shift is the vacuum step of a blank, which is the same stack with a layer of HfO₂, less this stack's.", "check_against_measurements": "This method missed its check: for six elements, differences between mean shifts were 0.32 V off, where 0.25 was allowed and predicting no change gives 0.44. That supports a large change's direction, and not its size. The other quantities are unchecked. No measured shift was compared for Li. Measured with Y alone, in other stacks: −0.14 V for 0.1 nm of its oxide, and −0.22 V for 0.7 nm (Zheng et al., IEEE Transactions on Electron Devices, 2022).", "limits": "There is no silicon channel, gate metal or fixed charge, and the layer was put at the interface by hand. The potentials have no explicit long-range electrostatics. PET-MAD's energies favour large dipoles more than r²SCAN's do, so it probably exaggerates differences between layers. The slab's free faces can set its gap. The melt's height is fixed by an assumed volume for each oxide, which the added thickness mostly repeats.", "note": "This is one small glass. Its step scatters from glass to glass by 0.6 to 1.2 V, depending on the layer, so only the mean of many is a prediction. A state's shares are as the DFT code divides it among the atoms, and another division would give other shares.", "zero_of_the_shifts": "The blank only adds HfO₂ to HfO₂, which should shift nothing, yet its vacuum step lies 0.26 ± 0.05 V from that of the stack with no layer, for an unknown cause. So the zero of these shifts is unsure by about that much, and those from the blank were mostly more negative than the measured ones.", "threshold_shift_of_all_cells_V": {"mean": -0.529, "standard_error": 0.073, "cells": 128, "mean_from_the_stack_with_no_layer": -0.265}, "r2SCAN": {"vacuum_step_hafnia_less_silica_eV": -0.413, "slab_gap_eV": 4.496, "highest_filled_state_shares": {"Si": 0.0, "O": 0.95, "Hf": 0.05, "Y": 0.0, "Li": 0.0}, "lowest_empty_state_shares": {"Si": 0.0, "O": 0.39, "Hf": 0.6, "Y": 0.01, "Li": 0.0}, "threshold_shift_V": -1.499, "largest_force_left_eV_per_angstrom": 0.232, "dopants": {"Li": {"effective_coordination_number": 2.18, "oxygen_bond_angstrom": 1.894, "share_of_its_oxygens_on_Si": 1.0, "share_of_its_oxygens_on_Hf": 0.0}, "Y": {"effective_coordination_number": 5.82, "oxygen_bond_angstrom": 2.295, "share_of_its_oxygens_on_Si": 0.54, "share_of_its_oxygens_on_Hf": 0.58}}, "Si_O_Si_bridges": 41, "oxygens_on_one_Si": 14, "O_O_bonds": 0}, "structure_from_the_learned_potentials": {"cell_angstrom": [10.5, 10.5, 29.0], "elements": "Si Si O O O O Si Si O Si Si Si O O Si O O O O O Si Si Si O Si Si O O Si Si O Si O O O O O Si Si O O O O O O O O O O O Si O Si O O O Si O O O Si O O O O O O O O Si Si O O O O O O O O Hf Hf O Hf Hf O O Hf O O Hf Hf O O O Hf O O O O O O O Hf O O Hf Hf Hf Hf O O Hf Hf O O O Hf Hf O O O O O O Hf O O Hf Hf O O O O Hf O O Hf O O O Hf O Hf O O Y O O O O Y Y O O O Y Y Y O O Li Li", "tags": "010100010111011111010101011000001110111100011011101101011010000110011010122222112222222112211212121211111112222112212221112122121212211111221111111111111111111111", "positions_angstrom": [[0.085, 1.847, 6.499], [0.978, 8.033, 9.435], [5.733, 1.923, 9.162], [1.709, 0.057, 12.6], [9.48, 2.924, 5.868], [9.494, 8.159, 6.439], [8.336, 3.964, 6.495], [0.57, 4.211, 13.059], [6.788, 7.422, 6.209], [3.131, 3.698, 11.571], [6.933, 2.032, 10.325], [3.226, 0.698, 12.606], [6.843, 3.628, 5.92], [3.053, 8.162, 12.258], [4.392, 8.764, 11.5], [4.017, 4.732, 12.461], [5.617, 8.568, 12.533], [0.632, 5.458, 14.058], [8.656, 5.58, 6.391], [8.674, 8.361, 10.965], [0.212, 9.227, 6.79], [8.728, 4.338, 11.114], [4.4, 2.756, 8.767], [6.714, 1.16, 11.678], [8.275, 7.118, 6.871], [8.817, 7.141, 9.95], [6.703, 0.4, 14.291], [4.267, 8.167, 5.428], [3.259, 9.254, 6.178], [3.869, 7.798, 8.546], [1.657, 8.867, 6.067], [5.261, 3.991, 6.181], [8.829, 10.483, 12.638], [8.29, 5.833, 10.737], [0.683, 8.23, 13.352], [4.216, 2.88, 5.556], [4.072, 10.368, 11.477], [8.399, 3.061, 15.066], [5.744, 8.009, 14.088], [3.646, 3.491, 10.024], [1.594, 2.156, 5.95], [10.28, 0.24, 6.303], [2.362, 7.375, 8.974], [4.61, 8.139, 9.998], [3.358, 2.237, 12.21], [8.092, 7.309, 8.491], [8.358, 1.522, 9.614], [7.056, 2.708, 15.934], [7.323, 3.515, 10.889], [3.715, 9.208, 7.749], [7.627, 0.946, 13.077], [1.042, 8.895, 10.785], [5.203, 6.975, 6.107], [5.288, 6.479, 13.916], [8.313, 3.641, 8.075], [9.689, 2.487, 15.893], [1.604, 8.944, 12.286], [0.012, 2.103, 8.101], [10.391, 6.859, 9.566], [4.516, 6.73, 7.547], [3.172, 1.799, 6.227], [5.078, 5.465, 5.481], [3.427, 1.845, 7.838], [9.536, 4.275, 12.488], [9.848, 3.694, 10.114], [3.462, 0.288, 5.671], [4.916, 3.97, 7.794], [1.596, 4.179, 11.751], [8.207, 2.377, 13.596], [9.313, 2.744, 8.969], [4.296, 5.223, 14.004], [0.502, 9.185, 8.409], [0.482, 9.086, 18.935], [4.267, 4.179, 21.759], [1.79, 2.424, 23.517], [4.6, 5.929, 23.571], [9.849, 2.422, 23.572], [1.791, 5.926, 23.518], [5.598, 2.216, 19.43], [9.456, 5.94, 18.189], [3.157, 9.426, 22.044], [7.039, 9.428, 23.516], [5.744, 7.675, 23.146], [0.493, 4.171, 23.147], [4.267, 0.677, 21.76], [1.739, 7.677, 21.558], [0.492, 7.672, 23.145], [3.122, 7.533, 17.931], [2.845, 2.505, 16.148], [0.495, 0.672, 23.147], [8.408, 9.425, 22.044], [0.288, 6.925, 16.956], [5.72, 5.971, 19.517], [9.519, 0.673, 21.759], [3.91, 2.379, 18.06], [6.99, 7.672, 21.559], [0.381, 2.275, 19.516], [1.79, 9.424, 23.517], [2.799, 9.377, 19.999], [7.041, 5.928, 23.518], [2.736, 4.375, 17.891], [5.933, 9.274, 18.448], [6.694, 4.024, 19.432], [2.852, 0.634, 18.114], [7.888, 4.511, 17.834], [1.817, 7.613, 19.494], [1.444, 4.129, 19.469], [3.156, 5.928, 22.044], [5.742, 0.675, 23.146], [4.599, 9.425, 23.571], [7.037, 2.424, 23.516], [4.235, 5.846, 18.165], [0.139, 8.937, 16.874], [9.85, 5.923, 23.569], [1.739, 4.175, 21.561], [5.098, 8.858, 15.311], [8.406, 2.422, 22.045], [8.407, 5.923, 22.044], [4.597, 2.429, 23.572], [7.987, 9.436, 20.004], [2.911, 2.594, 19.862], [1.819, 9.495, 16.034], [9.517, 4.171, 21.76], [8.149, 2.462, 19.749], [3.157, 2.428, 22.044], [6.989, 0.674, 21.56], [8.009, 0.694, 17.755], [5.742, 4.176, 23.148], [9.48, 2.194, 17.98], [6.987, 4.177, 21.561], [8.258, 5.996, 19.915], [1.74, 0.678, 21.559], [9.518, 7.674, 21.757], [7.037, 7.71, 19.383], [9.319, 9.429, 15.497], [2.974, 5.869, 19.955], [6.824, 0.548, 19.318], [0.443, 6.007, 19.57], [4.268, 7.677, 21.758], [9.849, 9.423, 23.571], [1.413, 0.437, 19.394], [5.299, 4.013, 17.732], [6.584, 4.812, 16.177], [5.097, 0.95, 16.995], [0.034, 4.137, 17.82], [1.437, 4.425, 15.882], [5.198, 4.087, 14.755], [3.549, 0.62, 14.175], [0.262, 0.694, 17.504], [8.288, 4.696, 15.082], [1.403, 1.121, 15.303], [9.032, 8.455, 13.273], [3.053, 5.592, 14.937], [1.004, 2.963, 14.027], [8.276, 7.651, 17.793], [3.897, 9.446, 17.083], [7.242, 9.559, 16.22], [5.131, 1.861, 15.075], [5.627, 6.436, 16.824], [7.312, 7.992, 14.48], [1.758, 6.878, 14.169], [8.904, 10.209, 10.728]]}, "structure_after_r2SCAN": {"cell_angstrom": [10.5, 10.5, 29.0], "elements": "Si Si O O O O Si Si O Si Si Si O O Si O O O O O Si Si Si O Si Si O O Si Si O Si O O O O O Si Si O O O O O O O O O O O Si O Si O O O Si O O O Si O O O O O O O O Si Si O O O O O O O O Hf Hf O Hf Hf O O Hf O O Hf Hf O O O Hf O O O O O O O Hf O O Hf Hf Hf Hf O O Hf Hf O O O Hf Hf O O O O O O Hf O O Hf Hf O O O O Hf O O Hf O O O Hf O Hf O O Y O O O O Y Y O O O Y Y Y O O Li Li", "tags": "010100010111011111010101011000001110111100011011101101011010000110011010122222112222222112211212121211111112222112212221112122121212211111221111111111111111111111", "positions_angstrom": [[0.085, 1.847, 6.499], [0.965, 8.006, 9.417], [5.733, 1.923, 9.162], [1.762, -0.291, 12.777], [9.48, 2.924, 5.868], [9.494, 8.159, 6.439], [8.336, 3.964, 6.495], [0.598, 4.105, 12.966], [6.788, 7.422, 6.209], [2.951, 3.492, 11.453], [6.943, 1.966, 10.308], [3.151, 0.541, 12.34], [6.843, 3.628, 5.92], [3.048, 7.918, 12.134], [4.374, 8.581, 11.416], [3.851, 4.142, 12.63], [5.6, 8.4, 12.431], [0.794, 5.222, 14.099], [8.656, 5.58, 6.391], [8.673, 8.304, 10.904], [0.212, 9.227, 6.79], [8.705, 4.287, 11.135], [4.4, 2.756, 8.767], [6.734, 0.996, 11.595], [8.275, 7.118, 6.871], [8.821, 7.074, 9.919], [6.797, 0.131, 14.19], [4.267, 8.167, 5.428], [3.259, 9.254, 6.178], [3.869, 7.798, 8.546], [1.657, 8.867, 6.067], [5.261, 3.991, 6.181], [8.909, 10.326, 12.555], [8.277, 5.773, 10.71], [0.612, 7.854, 13.229], [4.216, 2.88, 5.556], [3.99, 10.155, 11.275], [8.512, 2.854, 14.892], [5.64, 7.7, 13.922], [3.679, 3.545, 9.992], [1.594, 2.156, 5.95], [10.28, 0.24, 6.303], [2.362, 7.375, 8.974], [4.689, 7.991, 9.938], [2.759, 1.894, 11.602], [8.092, 7.309, 8.491], [8.366, 1.503, 9.572], [7.266, 2.43, 15.868], [7.318, 3.435, 10.926], [3.715, 9.208, 7.749], [7.667, 0.742, 12.973], [1.026, 8.851, 10.78], [5.203, 6.975, 6.107], [4.989, 6.256, 13.644], [8.313, 3.641, 8.075], [9.839, 2.256, 15.636], [1.59, 8.644, 12.275], [0.012, 2.103, 8.101], [10.394, 6.812, 9.521], [4.516, 6.73, 7.547], [3.172, 1.799, 6.227], [5.078, 5.465, 5.481], [3.427, 1.845, 7.838], [9.53, 4.283, 12.505], [9.835, 3.659, 10.139], [3.462, 0.288, 5.671], [4.916, 3.97, 7.794], [1.519, 4.235, 11.6], [8.21, 2.212, 13.43], [9.313, 2.744, 8.969], [4.278, 4.865, 14.032], [0.502, 9.185, 8.409], [0.345, 8.921, 18.812], [4.105, 3.807, 21.47], [1.629, 2.052, 23.228], [4.438, 5.557, 23.282], [9.688, 2.049, 23.282], [1.629, 5.554, 23.228], [5.45, 1.932, 19.284], [9.402, 5.652, 18.05], [2.995, 9.054, 21.755], [6.878, 9.055, 23.226], [5.583, 7.303, 22.856], [0.331, 3.799, 22.857], [4.105, 0.305, 21.471], [1.577, 7.304, 21.269], [0.33, 7.3, 22.856], [3.067, 7.181, 17.654], [2.954, 2.13, 15.911], [0.334, 0.3, 22.858], [8.246, 9.052, 21.754], [0.405, 6.854, 17.212], [5.547, 5.589, 19.241], [9.358, 0.301, 21.47], [3.856, 2.032, 17.897], [6.828, 7.3, 21.269], [0.205, 1.958, 19.22], [1.629, 9.052, 23.228], [2.711, 9.0, 19.671], [6.879, 5.555, 23.229], [2.682, 3.91, 17.712], [5.826, 8.866, 18.147], [6.569, 3.697, 19.187], [2.796, 0.311, 17.818], [7.872, 4.189, 17.681], [1.622, 7.264, 19.134], [1.312, 3.797, 19.228], [2.994, 5.556, 21.755], [5.58, 0.303, 22.857], [4.437, 9.053, 23.282], [6.875, 2.052, 23.226], [4.107, 5.478, 17.819], [0.073, 8.832, 16.733], [9.688, 5.55, 23.28], [1.578, 3.803, 21.272], [5.027, 8.597, 15.129], [8.244, 2.05, 21.756], [8.245, 5.551, 21.754], [4.435, 2.056, 23.283], [7.784, 9.078, 19.716], [2.717, 2.14, 19.619], [1.764, 9.164, 15.774], [9.355, 3.799, 21.471], [7.991, 2.067, 19.415], [2.995, 2.055, 21.754], [6.827, 0.302, 21.27], [8.033, 0.241, 17.512], [5.58, 3.804, 22.858], [9.352, 1.859, 17.684], [6.825, 3.804, 21.272], [8.1, 5.657, 19.659], [1.578, 0.305, 21.27], [9.356, 7.302, 21.468], [6.866, 7.339, 19.111], [9.238, 9.017, 15.31], [2.813, 5.518, 19.624], [6.699, 0.232, 18.987], [0.277, 5.617, 19.495], [4.106, 7.305, 21.468], [9.688, 9.05, 23.281], [1.366, 0.175, 19.154], [5.269, 3.654, 17.425], [6.676, 4.585, 16.048], [5.228, 0.615, 16.988], [-0.022, 3.9, 17.57], [1.454, 3.926, 15.745], [5.408, 3.832, 14.605], [3.739, 0.744, 13.801], [0.246, 0.415, 17.189], [8.389, 4.481, 14.966], [1.528, 0.796, 14.97], [8.954, 8.248, 13.168], [3.213, 5.165, 15.207], [1.053, 2.737, 13.749], [8.17, 7.288, 17.539], [3.848, 9.092, 16.971], [7.174, 9.064, 16.088], [5.305, 1.593, 15.056], [5.652, 6.17, 16.647], [7.206, 7.556, 14.302], [1.653, 6.771, 14.468], [9.041, 10.122, 10.666]]}, "run_times": ["melt and quench of 2 cells with the learned potential PET-MAD, 64 runs (162 atoms): 1,920 to 5,790 s each on 4 vCPUs (AMD EPYC, Intel Xeon).", "r²SCAN relaxation, 128 runs (162 atoms): 92 to 1,271 s each on 16 vCPUs (AMD EPYC, Intel Xeon).", "HSE06 single point, 4 runs (162 atoms): 438 to 804 s each on 16 vCPUs (AMD EPYC, Intel Xeon)."]}